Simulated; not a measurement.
{"formula": "WO2", "space_group": "P2_1/c", "property": "refractive index and optical absorption", "method": {"name": "r²SCAN+U by independent particles, moved to HSE06's gap, without excitons, local fields, phonons or spin–orbit coupling", "program": "dft", "known_error": "We have no test on magnets, and in our tests on 54 other crystals with direct gaps over 1.2 eV, it missed the refractive index measured below the gap by 3% on average."}, "notes": ["In a magnet one shift for all transitions is crude, and those within an ion's own shell, which colour many such crystals, are missing. If p, d or f levels of W form a band edge, spin–orbit coupling mixes them, which can brighten a weak or forbidden transition, though not one that parity forbids, and can shrink the spread between polarisations.", "Spin–orbit coupling, which is left out, may change the gap and this spectrum.", "The onsets share the error of HSE06's gap. In our one test on a magnet of a 4d or 5d metal HSE06's gap was about 2 eV wider than the measured one, and in 44 magnetic insulators of 3d metals it missed by 0.7 eV on average.", "The remaining notes are on the crystal's structure and ground state.", "A real form can lie above another if it is made at high pressure or temperature. DFT can also misrank two forms, as r²SCAN puts rutile above anatase, and hcp Co above bcc.", "The gap in r²SCAN+U may be too narrow, but a U on Mo or W can also open a gap in a crystal that is really a metal.", "The magnetic orders were compared without spin–orbit coupling, which is strong on W, and can change which is lowest.", "r²SCAN+U can choose the wrong magnetic order, or give one to a crystal that really has none.", "A U can give moments to a compound with one d electron that really has none, as it does the metal SrVO₃, and VO₂, whose ions really pair."], "caution": "Some of these results are doubtful; see the notes after them.", "structure": {"cell": {"a": 5.747, "b": 4.896, "c": 5.686, "beta": 121.09}, "sites": [["W", "4e", 0.2359, 0.0082, 0.0148], ["O", "4e", 0.1076, 0.7168, 0.7311], ["O", "4e", 0.3938, 0.1987, 0.8015]], "relaxed_in": "r²SCAN+U (U = 3 eV on W)", "starting_structure": "a calculated one from the Open Quantum Materials Database"}, "values": {"refractive_index_at_long_wavelengths": 3.22, "electronic_permittivity": 10.4, "refractive_index_at_589_nm": 2.69, "refractive_index_at_589_nm_by_polarisation": {"nearly perpendicular to the ab plane": 2.17, "along b": 2.3, "at 6° from a": 3.45}, "birefringence_at_long_wavelengths": 0.135, "birefringence_at_589_nm": 1.279, "abbe_number": null, "onset_of_direct_absorption_at_1_per_μm_eV": 0.47, "onset_above_band_gap_eV": 0.27, "onset_of_direct_absorption_at_10_per_μm_eV": 1.27, "direct_absorption_at_589_nm_per_μm": 13, "efficiency_of_an_ideal_solar_cell_0.5_μm_thick_by_direct_absorption_percent": 1.2}, "ground_state": {"method": "r²SCAN+U", "program": "dft", "energy_above_hull_meV_per_atom": 10, "magnetic_order": "antiferromagnetic", "kind_of_order_is_decided_in_this_method": false}, "notes_on_the_results": {"notes": ["Every transition is moved down by 0.65 eV, which makes the least direct gap 0.39 eV, as in HSE06. The band gap in HSE06 is 0.19 eV, and without phonons nothing is absorbed between the two.", "The transition across r²SCAN+U's least direct gap is weak: its Kane energy 2|p|²/m is 0.35 eV, as a mean over polarisations. The first transition at that point whose mean Kane energy is 1 eV or more lies 2.84 eV higher.", "Some polarisation reaches 1 per μm at 0.42 eV, and at 1.12 eV all of them do, a spread of 0.71 eV. The first polarisation lies along b and the last at 15° from a, 90° apart.", "Up to 7 eV, the mean ε₂, smoothed by 0.1 eV, has peaks of 5.9 at 1.4 eV, 7.4 at 3.3 eV and 6.0 at 4.7 eV.", "Light of 589 nm lies above the direct gap, so the index there is the real part of a complex one, which we haven't tested and which can change fast with the wavelength. The mean index rises by 0.0757 from 656 to 486 nm, for an Abbe number of 22.4, which doesn't count, since the crystal absorbs at or near those wavelengths.", "Sunlight (AM1.5G) offers 69.0 mA/cm² above the band gap of 0.19 eV, of which a film 500 nm thick on a mirror, with no reflection at its front, absorbs 65.3 by direct transitions. With only the radiative loss of a perfect absorber with that gap, a film's efficiency would be 1.2%.", "Where absorption is strong near so narrow a direct gap, a small error in that gap changes the index greatly, even at long wavelengths. So the index, the permittivity and any birefringence may be far off.", "HSE06 can hold up moments and open a false gap in a compound of a 4d or 5d metal that is really a metal, as many ruthenates and molybdates are.", "The remaining notes are on the crystal's structure and ground state.", "The crystal lies 10 meV per atom above another structure of this formula, one from the Materials Project in space group P4_2/mnm.", "One compound that might be among its lowest competing phases, W₈O₂₁ (from the Materials Project, space group Pbam, with 116 atoms in its primitive cell), went uncalculated, so the energy above the hull may be too low.", "The lowest calculated mixture of competing phases rests on the fitted energy of W, with which that metal's compounds are usually off by 0.1 eV for each of its atoms, and seldom by over 0.3. Alloys and other metal-rich compounds of W are left out in r²SCAN+U, and one of them might lower the mixture.", "The magnetic order is undecided, since a last start reached a state below the one that is given, and no other orders were tried there.", "Relaxed from the opposed order's symmetrised structure, with the net moment held at 8 μB in the primitive cell, the crystal reaches a state with parallel spins that lies 29 meV per W below the state that is given.", "A U works against bonds between atoms of Mo or W, and favours moments in their place: in our tests with r²SCAN, it removed the pairs of MoO₂'s measured structure, and took the real La₂Mo₂O₇ from 9 to 67 meV per atom above the hull. This crystal has such bonds, so its energy above the hull is probably too high. Here such atoms have moments and lie near enough to bond, so those moments, the structure and any gap may be false."]}, "run_times": {"this_property": ["HSE06 single point with band energies, 2 runs (24 atoms, 32 k-points, bands at 7 k-points, spin-polarised): 69 to 77 s each on 16 vCPUs (AMD EPYC).", "PBEsol+U single point, 2 runs (24 atoms, 12 k-points, spin-polarised): 8 to 9 s each on 4 vCPUs (AMD EPYC).", "PBEsol+U search for the lowest filling of the orbitals (24 atoms, 12 k-points, spin-polarised, light settings): 60 s on 4 vCPUs (AMD EPYC).", "r²SCAN+U single point with independent-particle optics (24 atoms, 144 k-points, 72-point k-mesh for the optics, 208 bands, k·p interpolation between the k-points, spin-polarised): 87 s on 16 vCPUs (AMD EPYC).", "r²SCAN+U single point with independent-particle optics (24 atoms, 144 k-points, 1 k-point for the optics, 70 empty bands, spin-polarised): 59 s on 16 vCPUs (AMD EPYC).", "Together these used 83 vCPU-minutes."]}}